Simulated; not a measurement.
{"formula": "C14H26N2O8", "space_group": "C2", "property": "Bader charges", "method": {"name": "r²SCAN+rVV10, with Bader's analysis of the density", "program": "our DFT code", "known_error": "In our tests on over 100 crystals, our DFT code's and VASP's mean charges of an element differed by 0.01 e in the median, and by about 0.3 e at most, in perchlorates, where our DFT code's match a calculation with all the electrons."}, "notes": ["Sites are numbered by element in the order of the structure's list, and are given only where an element's atoms differ by 0.05 e or more.", "A Bader charge is not an oxidation state: in a salt it's usually smaller, and in an alloy it also counts how the atoms share the space.", "Our own script averages the atoms' charges, and gives any maximum of the density on a bond between two like atoms of a non-metal or metalloid to those atoms.", "The remaining notes are on the crystal's structure and ground state.", "In a crystal of molecules, the gap in r²SCAN+rVV10 was typically 35 to 45% narrower than by G₀W₀ in our tests."], "structure": {"cell": {"a": 22.332, "b": 7.022, "c": 5.219, "beta": 90.4}, "sites": [["C", "4c", 0.0086, 0, 0.1227], ["C", "4c", 0.0726, 0.4644, 0.8535], ["C", "4c", 0.072, 0.0198, 0.2002], ["C", "4c", 0.1373, 0.531, 0.8275], ["C", "4c", 0.1454, 0.6452, 0.5823], ["C", "4c", 0.1818, 0.3641, 0.8514], ["C", "4c", 0.2425, 0.432, 0.9514], ["H", "4c", 0.0238, 1.0084, 0.7236], ["H", "4c", 0.0424, 0.5864, 0.8367], ["H", "4c", 0.0647, 0.3979, 1.0397], ["H", "4c", 0.0603, 0.3624, 0.7038], ["H", "4c", 0.1183, 0.7741, 0.5919], ["H", "4c", 0.1475, 0.624, 0.99], ["H", "4c", 0.1309, 0.5637, 0.4142], ["H", "4c", 0.1554, 0.9667, 0.1099], ["H", "4c", 0.1493, 0.2073, 0.5334], ["H", "4c", 0.1648, 0.2626, 0.9914], ["H", "4c", 0.1916, 0.6894, 0.5535], ["H", "4c", 0.2109, 0.3365, 0.4692], ["H", "4c", 0.2148, 0.1361, 0.6494], ["O", "4c", 0.0844, 0.0958, 0.4068], ["O", "4c", 0.1114, 0.9576, 0.0369], ["O", "4c", 0.2166, 0.9607, 0.2103], ["O", "4c", 0.2464, 0.4579, 0.1886], ["N", "4c", 0.1894, 0.2569, 0.608]], "relaxed_in": "r²SCAN+rVV10", "starting_structure": "a measured one from the Crystallography Open Database"}, "values": {"mean_charges_e": {"C": 0.53, "H": 0.19, "O": -1.26, "N": -1.18}, "charges_of_unlike_sites_e": {"C1": -0.04, "C2": -0.03, "C3": 1.68, "C4": 0.07, "C5": -0.02, "C6": 0.3, "C7": 1.75, "H1": 0.14, "H2": 0.01, "H3": 0.0, "H4": 0.02, "H5": 0.04, "H6": 0.03, "H7": -0.01, "H8": 0.66, "H9": 0.51, "H10": 0.06, "H11": 0.03, "H12": 0.51, "H13": 0.52}, "mean_basin_volumes_Å3": {"C": 7.8, "H": 5.0, "O": 16.3, "N": 12.2}}, "ground_state": {"method": "r²SCAN+rVV10", "program": "our DFT code", "energy_above_hull_meV_per_atom": 109, "magnetic_order": "none"}, "notes_on_the_results": {"notes": ["The basins leave out 3% of the cell, where the density is under 0.001 electrons per bohr³.", "The remaining notes are on the crystal's structure and ground state.", "Its volume ends 6% smaller than in the measured structure from which it began. The calculation leaves out thermal and zero-point expansion."]}, "run_times": {"this_property": ["Our DFT code, r²SCAN+rVV10 single point with Bader charges (50 atoms, 96 k-points): 44 s on 16 vCPUs (Intel Xeon)."]}}